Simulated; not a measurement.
{"formula": "CaCr4S8", "space_group": "R-3m", "property": "magnetocrystalline anisotropy and orbital moments", "method": {"name": "r²SCAN with spin–orbit coupling, in the projected form, by second variation, summed by tetrahedra, without the spins' canting", "program": "dft", "known_error": "On 20 ferromagnetic metals in our tests, given their measured structures and orders, it had the measured easy direction for 16 and the anisotropy constant within a factor of two for 10, but another order can reverse its sign. r²SCAN has no unique form for spins that can tilt. On 60 random magnets with small cells, in the DFT code but with smearing, older PAW data and coarser k-meshes, the spin–orbit part in its multicollinear form, which we trust less, differed from the projected form's by a median of 21%, and had the other sign for 6."}, "notes": ["These values belong to the calculated collinear order, which may well not be the real one, and another order would have others.", "The anisotropy is for 0 K, and includes the dipolar energy. We haven't tested the orbital moments against measurements.", "An element's sites are numbered as they come in the structure.", "The remaining notes are on the crystal's structure and ground state.", "Without a U, r²SCAN can turn an insulating sulfide or selenide with moments into a metal, as r²SCAN did GaV₄S₈ in our tests, though most such metals had no gap in HSE06 either.", "r²SCAN can give a metal moments that are too large, or that the real one lacks, and can choose the wrong order."], "caution": "The crystal's structure or ground state is in some doubt; see the notes after the results.", "values": {"anisotropy_constant_MJ_per_m3": -0.36, "anisotropy_energy_meV_per_magnetic_atom": -0.15, "easy_plane_at_right_angles_to": "c", "direction_is_clear_of_the_k_point_error": true, "field_that_turns_it_out_of_the_plane_T": 2.1, "spin_magnetisation_T": 0.44, "orbital_moments_μB": {"spins along c": {"Cr1": -0.019, "Cr2": -0.023, "S1": 0.005, "S2": 0.002}, "spins along a": {"Cr1": -0.018, "Cr2": -0.019, "S1": 0.008, "S2": 0.002}}}, "structure": {"cell": {"a": 6.843, "c": 19.847}, "sites": [["Ca", "3a", 0, 0, 0], ["Cr", "3b", 0, 0, 0.5], ["Cr", "9d", 0.5, 0, 0.5], ["S", "6c", 0, 0, 0.2338], ["S", "18h", 0.1652, 0.8348, 0.5677]], "relaxed_in": "r²SCAN", "starting_structure": "a calculated one from the Materials Project"}, "ground_state": {"method": "r²SCAN", "program": "dft", "energy_above_hull_meV_per_atom": 61, "magnetic_order": "ferromagnetic"}, "notes_on_the_results": {"notes": ["Spin–orbit coupling is added to the collinear state by second variation. In r²SCAN the spin moments within atomic spheres are Cr1 2.63, Cr2 2.62, S1 −0.26, S2 −0.14 μB.", "The spins lie in the plane at right angles to c. Along c they cost 0.153 meV per magnetic atom more, so K = −0.364 MJ/m³, to within about 0.023 from the k-points and how they are summed.", "In meV per magnetic atom, the energy along a less that along c is made of −0.089 from spin–orbit coupling in second variation with smearing, −0.015 from removing the smearing and −0.048 from the dipolar fields between the atoms (without a sample's shape). Half the change in each element's spin–orbit energy is Ca +0.000, Cr +0.030, S −0.115. That splits what two elements cause together equally between them, and would add up to the first part if second order were exact.", "Orbital moments are means over a site's atoms, projected on orthogonalised (Löwdin) atomic orbitals, in second variation, and positive where parallel to the atom's spin.", "As a magnet it has no easy axis, and so no magnetic hardness.", "The dipolar part is summed over the spin density of the run without spin–orbit coupling. It leaves out each atom's field on itself, taking an atom to be all the points that lie nearest to it. With touching spheres as the atoms, it would be −0.047 meV per magnetic atom, in place of −0.048.", "In its projected form, r²SCAN sees the spin density only along the direction that is being tested, so a tilt of the spins away from that direction has no exchange field. Symmetry lets the spins cant when they lie along some of these directions. The projected form leaves out the energy of that canting, which can exceed the whole anisotropy, and reverse its sign.", "The finest k-mesh has 1,568 points. The directions' energies are summed on it by tetrahedra, which have no smearing but converge more slowly with the k-mesh. The density, the spin and orbital moments and the elements' shares have a Gaussian smearing of 0.1 eV. The PAW data and the cutoff, of 528 eV, are the defaults of the DFT code.", "The remaining notes are on the crystal's structure and ground state.", "Learned potentials relaxed some other structures of this formula and put them higher, and DFT didn't calculate them, so one may still be lower."]}, "run_times": {"this_property": ["r²SCAN single point (13 atoms, 196 k-points, spin-polarised): 71 s on 4 vCPUs (Intel Xeon).", "NumPy and SciPy, dipolar sum over the spin density: 31 s on 4 vCPUs (Intel Xeon).", "r²SCAN single point with force-theorem magnetic anisotropy, continued from the converged state (13 atoms, 196 k-points, 1,568-point k-mesh for the non-self-consistent bands, spin-polarised): 9.7 min on 4 vCPUs (Intel Xeon).", "Together these used 46 vCPU-minutes."]}}